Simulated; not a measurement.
{"material": "amorphous Ge₄₇Se₅₃", "nominal_atomic_percent": {"Ge": 47.0, "Se": 53.0}, "how_its_cells_were_made": "A learned potential (a NEP) cooled 6 melts of about 100 atoms (starting temperature 1200 K) at 0.7 K/ps, under 0.3 GPa, and another, PET-MAD, annealed them. VASP, in r²SCAN+rVV10 without spin, then relaxed each glass's atoms and volume at 0 K. The melts were cooled under a load, which was chosen to bring six trial glasses near their measured densities. So fast a quench leaves more disorder than a real glass has, and the composition may really crystallise or unmix.", "cell": "Number 2 of 6. One cell's values scatter about the glass's.", "atoms_in_the_cell": {"Ge": 47, "Se": 53}, "structure": {"method": "A learned potential's quench, last relaxed in r²SCAN+rVV10 by our DFT code.", "cubic_cell_side_angstrom": 13.892, "positions_angstrom": {"Ge": [[11.76, 8.05, 2.4], [1.19, 9.23, 10.39], [10.23, 11.09, 4.48], [6.69, 2.82, 3.54], [9.4, 1.72, 12.6], [2.41, 13.43, 10.67], [4.56, 0.51, 9.68], [0.68, 4.83, 11.33], [8.72, 6.75, 12.71], [10.95, 11.51, 12.98], [8.64, 9.17, 4.86], [5.36, 1.61, 11.81], [0.14, 2.37, 3.88], [8.03, 13.52, 5.88], [4.24, 10.82, 3.08], [9.12, 6.13, 2.76], [3.14, 5.52, 0.38], [6.06, 13.62, 7.77], [1.4, 2.0, 0.82], [7.31, 4.56, 10.15], [1.65, 7.58, 0.87], [13.31, 13.14, 4.71], [10.45, 12.18, 2.23], [4.06, 7.2, 9.71], [11.33, 0.1, 12.4], [7.1, 11.66, 8.92], [6.79, 0.51, 2.44], [5.4, 5.74, 13.18], [0.3, 7.38, 8.96], [8.37, 0.28, 0.52], [1.91, 10.31, 0.58], [5.17, 7.37, 7.05], [8.78, 5.01, 0.53], [3.41, 6.36, 3.71], [3.78, 10.76, 8.23], [9.59, 9.48, 9.27], [8.88, 3.25, 7.32], [12.99, 1.77, 6.96], [4.53, 12.7, 13.82], [11.68, 2.58, 9.06], [6.44, 7.9, 4.87], [2.48, 1.0, 6.2], [0.22, 0.83, 10.81], [12.43, 7.81, 12.2], [11.82, 8.67, 6.57], [5.69, 2.23, 6.91], [7.64, 2.2, 10.87]], "Se": [[4.65, 2.05, 4.71], [10.32, 12.67, 6.24], [4.92, 8.12, 2.94], [1.82, 10.84, 2.96], [12.24, 6.59, 10.15], [8.55, 2.09, 5.18], [13.48, 6.48, 13.88], [12.14, 13.57, 10.1], [10.93, 4.37, 7.34], [8.82, 1.37, 8.85], [6.29, 13.2, 12.37], [3.81, 5.64, 5.9], [13.37, 9.96, 11.84], [1.22, 7.05, 3.23], [13.61, 7.09, 6.7], [7.81, 9.92, 7.47], [8.97, 11.73, 10.36], [2.45, 3.64, 12.89], [7.15, 4.84, 7.77], [9.18, 8.51, 2.39], [10.4, 0.62, 1.98], [3.58, 2.26, 8.27], [5.02, 4.98, 10.87], [13.28, 1.57, 12.94], [1.31, 0.38, 3.43], [11.95, 1.51, 4.74], [10.49, 3.44, 0.03], [6.74, 3.89, 0.08], [8.88, 6.29, 10.4], [3.11, 8.84, 7.07], [13.85, 3.67, 1.97], [0.88, 3.26, 6.01], [4.56, 10.39, 0.5], [7.34, 5.71, 4.3], [1.63, 11.36, 9.28], [11.34, 5.76, 3.38], [12.34, 11.25, 1.15], [4.48, 0.12, 1.89], [2.29, 13.13, 13.05], [0.41, 2.91, 9.61], [8.78, 11.72, 0.5], [6.61, 7.78, 13.15], [4.31, 12.37, 6.58], [2.02, 5.7, 9.16], [10.29, 8.54, 12.95], [5.23, 10.56, 10.06], [12.32, 9.79, 4.49], [7.37, 12.47, 3.78], [11.88, 10.19, 8.31], [2.9, 8.3, 11.71], [9.78, 7.52, 6.23], [3.88, 4.44, 2.37], [0.32, 13.55, 7.1]]}}, "density": {"method": "The volume that VASP's r²SCAN+rVV10 gave after the learned potential's quench.", "known_error": "It was about 4% under the measured density in 32 chalcogenide glasses and films.", "g_per_cm3": 4.71}, "thermal_conductivity": {"method": "Calculated by the harmonic theory of Allen and Feldman, in r²SCAN+rVV10 without spin, by our plane-wave PAW DFT code. That relaxed the cell's atoms again at its volume, to 0.003 eV/Å, and found its force constants by perturbation theory, at 300 eV and Γ. They were interpolated to 4×4×4 wavevectors. The long-ranged forces of the Born charges are left out in this cell, where the filled and empty levels at that k-point, which may be a defect's, lie within 0.5 eV, and the levels there are smeared by 0.05 eV. A mode's diffusivity sums its couplings to the others by the heat flux, and we gave that sum's delta function a Gaussian's standard deviation of 0.41 meV, which is four spacings of the lower half of the modes. The modes have Bose–Einstein statistics, and the structure is frozen at every temperature. Anharmonicity, the long free paths of sound waves, any electrons' heat and a film's interfaces are left out.", "known_error": "It usually reads low, and it failed its check on changes. For about 35 chalcogenide glasses and films at room temperature, it gave a median of about 0.75 of the measured value, and 0.6 to 1.15 for eight in ten. Most bulk selenides read about 0.7, as did Ge₂Sb₂Te₅, the best-measured film, while one laboratory's films and two Te-rich glasses mostly read high. It followed the changes among bulk Ge–Ga–Se glasses, but among like tellurides it did worse than assuming none. Other temperatures are unchecked, and many such glasses soften or crystallise below 600 K.", "at_300_k_w_per_m_k": 0.185, "along_x_y_and_z_at_300_k_w_per_m_k": [0.199, 0.16, 0.198], "by_temperature_w_per_m_k": {"100 K": 0.165, "150 K": 0.177, "200 K": 0.182, "250 K": 0.184, "300 K": 0.185, "400 K": 0.187, "500 K": 0.188, "600 K": 0.188}}, "run_times": ["r²SCAN+rVV10 relaxation, perturbation theory and Allen–Feldman sums in our DFT code (100 atoms): 798 s on 16 vCPUs (AMD EPYC)."]}